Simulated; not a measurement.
{"formula": "CaGeBr4", "space_group": "C2/m", "property": "spin–orbit splittings at the band edges", "method": {"name": "r²SCAN with spin–orbit coupling", "program": "dft", "known_error": "In our tests on 11 semiconductors with no atom heavier than tellurium, r²SCAN's split-off energies were typically 5% under the measured ones (in Carrier and Wei, arXiv:cond-mat/0403409), while its gaps are usually too narrow, and its spin splittings have had only one test against measurement (Sakano et al., arXiv:1205.3005)."}, "notes": ["The bands, and so the gap, were made self-consistent with spin–orbit coupling, with no atom moved.", "The crystal has an inversion, which with time reversal keeps every level twofold, so no band's spins are split.", "Coordinates of k are in the reciprocal axes of the conventional cell.", "The remaining notes are on the crystal's structure and ground state.", "The gap of a halide in r²SCAN+rVV10 is typically 25 to 35% too narrow, by our tests."], "values": {"r²SCAN_gap_without_the_coupling_eV": 2.88, "r²SCAN_gap_with_the_coupling_eV": 2.85, "valence_top_at": "near k = (0, 0.32, 0)", "conduction_bottom_at": "zone-boundary point k = (1, 0, 0)", "valence_spin_splitting_meV": 0, "valence_spin_splitting_coefficient_α_eV_Å": 0, "conduction_spin_splitting_meV": 0, "conduction_spin_splitting_coefficient_α_eV_Å": 0}, "structure": {"cell": {"a": 14.442, "b": 4.105, "c": 7.143, "beta": 119.76}, "sites": [["Ca", "2a", 0, 0, 0], ["Ge", "2d", 0, 0.5, 0.5], ["Br", "4i", 0.1259, 0, 0.4657], ["Br", "4i", 0.3742, 0, 0.0482]], "relaxed_in": "r²SCAN+rVV10", "starting_structure": "a calculated one from the Open Quantum Materials Database"}, "ground_state": {"method": "r²SCAN+rVV10", "program": "dft", "energy_above_hull_meV_per_atom": 10, "magnetic_order": "none"}, "notes_on_the_results": {"notes": ["Without the coupling, neither edge is a threefold level that lies clear of the other bands, so no split-off energy is given."]}, "run_times": {"this_property": ["r²SCAN single point, 2 runs (6 atoms): 8 s (48 k-points) and 16 s (225 k-points) on 4 vCPUs (Intel Xeon).", "r²SCAN single point with band energies, 2 runs (6 atoms, 48 k-points): 10 s (bands at 18 k-points) and 21 s (bands at 106 k-points) on 4 vCPUs (Intel Xeon).", "r²SCAN+SOC single point with band energies (6 atoms, 48 k-points, with a search for the band edges over many further k-points): 8 s on 16 vCPUs (AMD EPYC).", "Together these used 5.8 vCPU-minutes."]}}